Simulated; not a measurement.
{"formula": "AgAuF6", "space_group": "P312", "property": "lattice thermal conductivity", "of": {"temperature_K": 300}, "method": {"name": "the phonons' Boltzmann equation with three-phonon, four-phonon and isotope scattering, and wave-like tunnelling between branches, on forces from r²SCAN", "program": "The DFT code, phono3py 4.13 and FourPhonon 1.3, with our own scripts for the force constants", "known_error": "In our test of r²SCAN near 300 K on 7 crystals with such strongly damped phonons, it was typically a factor of 1.4 from the measured value, and mostly too low."}, "notes": ["Ag and Au are ordered here on sites with like surroundings, over which a real sample may mix them at random. The conductivity is the ordered model's. Scattering by disorder is left out, so the disordered alloy's may be several times lower, above all where it mixes unlike masses.", "The conductivity is a mean over directions, for the perfect lattice as it is at 0 K, whether or not that survives to this temperature.", "The force constants were fitted to the forces in 170 randomly displaced supercells, with Born charges found by perturbation theory with r²SCAN.", "The strongest bonds set the cubic forces' share, which says little of a loosely held atom.", "The carriers' medians are weighted by the heat that each mode carries, and that of the free path needn't be the product of the other two. These medians follow whichever modes still carry the heat, so more scattering can raise them.", "Branches are counted from the lowest at each wavevector.", "The phonons' mesh has 1,331 wavevectors, and a listed mode's share of the heat is that of all its equivalent wavevectors together. The modes nearest Γ also stand for the longer waves that the mesh misses, so their shares, and those of the lowest frequencies, depend on the mesh. The four-phonon rates are sampled at random, so the lifetime and share of a mode that is scattered mostly that way can be far off.", "Tunnelling between branches is in the conductivity, and is left out of the shares of the heat and of the medians.", "Wavevectors q are in the reciprocal axes of the conventional cell.", "The values leave out spin–orbit coupling.", "The remaining notes are on the crystal's structure and ground state.", "r²SCAN puts Cu's and Ag's filled d levels too high, so such a compound's gap is typically 1 to 2 eV too narrow, and can close."], "caution": "Some of these results are doubtful; see the notes after them.", "values": {"conductivity_W_per_m_K": 1.3, "conductivity_by_axis_W_per_m_K": {"a": 1.0, "b": 1.0, "c": 2.0}, "isotopically_pure_conductivity_W_per_m_K": 1.3, "conductivity_in_100_nm_grains_W_per_m_K": 1.2, "conductivity_by_axis_within_one_100_nm_grain_W_per_m_K": {"a": 0.91, "b": 0.91, "c": 1.8}, "frequency_below_which_heat_is_carried_in_100_nm_grains_cm-1": {"50%": 41, "90%": 150}, "percent_of_heat_by_the_lowest_three_branches_in_100_nm_grains": 63, "lattice_thermal_diffusivity_mm2_per_s": 0.54, "isochoric_heat_capacity_MJ_per_m3_K": 2.43, "heat_carriers": {"median_free_path_nm": 5.3, "median_speed_km_per_s": 1.8, "median_lifetime_ps": 3.5, "percent_of_heat_capacity_that_carries_half_the_heat": 2.5}, "frequency_below_which_heat_is_carried_cm-1": {"50%": 37, "90%": 140}, "percent_of_heat_by_frequency_cm-1": {"0 to 20": 19, "20 to 40": 35, "40 to 60": 13, "60 to 80": 4, "80 to 100": 7, "100 to 120": 7, "120 to 140": 4, "140 to 160": 2, "160 to 180": 2, "180 to 200": 2, "over 200": 5}, "percent_of_heat_by_branch": {"1": 25, "2": 25, "3": 17, "4": 2, "5": 4, "6": 7, "7 to 24": 19}, "modes_that_carry_the_most_heat": [{"branch": 2, "at": "q = (1/11, 0, 1/11)", "equivalent_wavevectors": 12, "frequency_cm-1": 15, "speed_km_per_s": 2.3, "lifetime_ps": 16, "percent_of_heat": 4.0}, {"branch": 3, "at": "q = (1/11, 0, 0)", "equivalent_wavevectors": 6, "frequency_cm-1": 18, "speed_km_per_s": 2.6, "lifetime_ps": 18, "percent_of_heat": 3.4}, {"branch": 3, "at": "q = (1/11, 0, 1/11)", "equivalent_wavevectors": 12, "frequency_cm-1": 30, "speed_km_per_s": 3.1, "lifetime_ps": 6.6, "percent_of_heat": 3.1}, {"branch": 3, "at": "q = (0, 0, 1/11)", "equivalent_wavevectors": 2, "frequency_cm-1": 20, "speed_km_per_s": 3.3, "lifetime_ps": 28, "percent_of_heat": 2.8}, {"branch": 2, "at": "q = (1/11, 0, 0)", "equivalent_wavevectors": 6, "frequency_cm-1": 14, "speed_km_per_s": 2.0, "lifetime_ps": 21, "percent_of_heat": 2.5}, {"branch": 1, "at": "q = (1/11, 0, 1/11)", "equivalent_wavevectors": 12, "frequency_cm-1": 10, "speed_km_per_s": 1.2, "lifetime_ps": 23, "percent_of_heat": 1.4}, {"branch": 2, "at": "q = (2/11, 0, 1/11)", "equivalent_wavevectors": 12, "frequency_cm-1": 22, "speed_km_per_s": 2.2, "lifetime_ps": 8.0, "percent_of_heat": 1.4}, {"branch": 1, "at": "q = (1/11, 0, 2/11)", "equivalent_wavevectors": 12, "frequency_cm-1": 19, "speed_km_per_s": 1.9, "lifetime_ps": 10, "percent_of_heat": 1.4}], "heat_capacity_weighted_anharmonic_linewidth_percent_of_frequency": 5.9, "that_linewidth_without_four_phonon_scattering_percent": 3.4, "cubic_forces_at_classical_thermal_displacements_percent_of_harmonic": 20, "four_phonon_percent_of_heat_carrying_phonons_scattering": 30, "tunnelling_percent_of_conductivity": 21}, "structure": {"cell": {"a": 5.133, "c": 5.146}, "sites": [["Ag", "1a", 0, 0, 0], ["Au", "1d", "1/3", "2/3", 0.5], ["F", "6l", 0.0303, 0.3598, 0.2741]], "relaxed_in": "r²SCAN", "starting_structure": "a calculated one from the Alexandria database"}, "ground_state": {"method": "r²SCAN", "program": "dft", "energy_above_hull_meV_per_atom": 0, "magnetic_order": "none"}, "notes_on_the_results": {"notes": ["The conductivity would be 48% higher without four-phonon scattering, and 1% lower in the relaxation-time approximation.", "Our own correction for the longest sound waves, which phono3py's mesh samples poorly, gives 7% of the conductivity.", "The grains' walls are taken to scatter every phonon. The conductivity in grains includes 0.28 W/(m K) of tunnelling, which was calculated again with the walls' scattering added to the modes' widths. The values by axis within one grain include tunnelling.", "Tunnelling isn't calculated again for the mean values without four-phonon scattering and with one isotope of each element, but is held at 0.28 W/(m K).", "By the fitted force constants, the lowest optical mode at Γ is 73 cm⁻¹, with 80% of its kinetic energy on F and 16% on Ag; and the lowest mode of the waves that double the cell, at M, is 30 cm⁻¹, moving the atoms mostly perpendicular to c, with 36% of its kinetic energy on Au, 34% on Ag and 30% on F. Under 40 cm⁻¹ the fit can be off by tens of cm⁻¹, and can hide a weak instability. A mode can be low because its atoms are heavy, so these shares needn't show which atom is held most loosely.", "At 300 K its phonons are strongly damped. Heat then also shifts their frequencies, which is left out, and can change the value by a third or more.", "A separate calculation of its harmonic spectrum, by frozen waves, found no imaginary mode at its own wavevectors."]}, "run_times": {"this_property": ["Drawing of randomly displaced supercells: 1 s on 4 vCPUs (Intel Xeon).", "r²SCAN single point, 82 runs: from 4 s (40 atoms, 12 k-points) to 40 s (40 atoms, 16 k-points) on 16 vCPUs, summing to 17 min.", "r²SCAN single point, 92 runs: from 9 s (24 atoms, 16 k-points) to 42 s (32 atoms, 16 k-points) on 4 vCPUs, summing to 39 min.", "r²SCAN DFPT permittivity and Born charges with their ground state (8 atoms, 6×6×6 k-mesh, further k-points of its own for the field's response): 14 s on 16 vCPUs (AMD EPYC).", "phono3py and FourPhonon, phonon Boltzmann transport with three-phonon scattering and randomly sampled four-phonon processes, after a fit of force constants to given forces (8 atoms, 1,331 three-phonon q-points): 4.6 min on 16 vCPUs (AMD EPYC).", "Together these used 8.5 vCPU-hours."]}}